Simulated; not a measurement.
{"material": "amorphous Sr₀.₇Ti₀.₃O₁.₃ on 3C-SiC", "family": "amorphous insulators on silicon, germanium and other cubic channels", "design": {"channel": "3C-SiC", "host": "Sr", "guest": "Ti", "share": 0.3, "nitrogen": 0}, "what": "one cell of amorphous Sr₀.₇Ti₀.₃O₁.₃", "formula": "Sr31Ti13O57", "method": "Quenched from the melt with the learned potential PET-MAD, which also gave the vibrations, and relaxed with its cell in r²SCAN (our DFT code). The gap with vibrations is from one snapshot, so its difference from the gap at rest is noisy. A gap is at Γ. It passes over one filled level for every 20 anions, and up to as many empty ones that are spread over fewer than ten atoms. The optical permittivity is from r²SCAN in VASP.", "check_against_measurements": {"summary": "This method failed its check, against internal photoemission from one group on 12 channels and photoemission from seven groups on silicon. Between channels, a change in the insulator's conduction edge over the channel's valence edge was 0.68 eV off (root mean square), where 0.5 was allowed and predicting no change gives 0.70. A change of insulator was 0.69 eV off for electrons, against 0.64, and 0.87 for holes, against 0.92. Without silica, both were about twice as far off as predicting no change. Against internal photoemission, the conduction edges of insulators other than silica lay 0.5 eV too low on silicon, on average, and 0.5 eV too high on germanium. Barriers for holes were 0.7 eV too high on average, and Al₂O₃'s and HfO₂'s on silicon 0.9 to 2.3 eV too high. Nine of the alloy channels weren't compared, SiGe among them. The channel's gap, which the barrier for electrons subtracts, is unchecked, as are the density, the permittivity and the bonds.", "properties": {}}, "caveats": ["By our own rule, a cell is partly crystallised if its cations' strongest Bragg peak is over half a perfect crystal's. Glassy ones have 0.15 to 0.4 of it, and some lie between.", "The hybrid's gaps of these glasses can miss those of real films by about 2 eV either way. Silica's is 9.9 eV against a measured 8.9 (Afanas'ev and Stesmans, 2000)."], "quench_ps": 13.8, "partly_crystallised": false, "density_g_cm3": 3.992, "optical_permittivity_zz": 3.248, "gap_ev": {"r2scan": 3.362, "hse06": 4.331, "dielectric_dependent_pbe0": 5.558, "dielectric_dependent_pbe0_with_vibrations": 5.267}, "cations": {"Sr": {"anions_around": 5.806, "median_bond_angstrom": 2.552}, "Ti": {"anions_around": 4.154, "median_bond_angstrom": 1.828}}, "largest_force_left_ev_angstrom": 0.038, "structure_from_learned_potential": {"lattice_angstrom": [[12.12, 0.0, 0.0], [0.0, 12.12, 0.0], [0.0, 0.0, 12.12]], "sites_fractional": [["Sr", 0.3938, 0.2855, 0.7214], ["Sr", 0.9464, 0.2239, 0.3561], ["O", 0.3518, 0.1234, 0.3941], ["Ti", 0.7809, 0.8789, 0.9966], ["Sr", 0.502, 0.5326, 0.0086], ["O", 0.0104, 0.6536, 0.6112], ["O", 0.996, 0.4352, 0.2905], ["Sr", 0.0214, 0.6453, 0.0182], ["O", 0.3578, 0.3154, 0.5144], ["O", 0.4968, 0.9579, 0.8156], ["Sr", 0.3213, 0.5106, 0.5476], ["O", 0.793, 0.1459, 0.5791], ["O", 0.6735, 0.3659, 0.528], ["Ti", 0.5036, 0.9907, 0.6677], ["Sr", 0.2051, 0.42, 0.923], ["Sr", 0.9705, 0.8928, 0.2515], ["Ti", 0.6442, 0.2898, 0.9604], ["Ti", 0.4208, 0.0334, 0.2987], ["O", 0.1076, 0.468, 0.0924], ["O", 0.5476, 0.6627, 0.808], ["Sr", 0.7654, 0.6292, 0.1513], ["O", 0.8795, 0.4859, 0.0799], ["O", 0.2956, 0.2204, 0.9028], ["O", 0.5331, 0.1349, 0.6475], ["O", 0.7467, 0.5455, 0.3475], ["Ti", 0.1773, 0.1609, 0.8286], ["O", 0.3728, 0.9486, 0.6099], ["O", 0.1504, 0.768, 0.1233], ["Sr", 0.7157, 0.7822, 0.7101], ["O", 0.6111, 0.9087, 0.6002], ["Sr", 0.5223, 0.8082, 0.9608], ["Sr", 0.2804, 0.8761, 0.7747], ["O", 0.7775, 0.2175, 0.9608], ["Sr", 0.6065, 0.8505, 0.2523], ["Sr", 0.7137, 0.132, 0.1876], ["O", 0.1205, 0.2031, 0.4648], ["O", 0.8877, 0.8629, 0.6051], ["O", 0.4099, 0.884, 0.3203], ["O", 0.1113, 0.7923, 0.8953], ["Sr", 0.4257, 0.2964, 0.2056], ["Sr", 0.2196, 0.7968, 0.3063], ["O", 0.0294, 0.7514, 0.4044], ["O", 0.8683, 0.7948, 0.09], ["O", 0.5478, 0.3957, 0.3373], ["Sr", 0.2058, 0.032, 0.5181], ["Ti", 0.1701, 0.8731, 0.0167], ["O", 0.8457, 0.9784, 0.8974], ["O", 0.2149, 0.1731, 0.6871], ["O", 0.3755, 0.0881, 0.166], ["Ti", 0.7984, 0.2931, 0.5871], ["Sr", 0.477, 0.5841, 0.2814], ["O", 0.7727, 0.7872, 0.3622], ["Sr", 0.6593, 0.4904, 0.717], ["Sr", 0.1422, 0.6269, 0.7523], ["O", 0.3394, 0.6904, 0.6751], ["O", 0.5738, 0.6837, 0.1285], ["Sr", 0.1752, 0.1164, 0.2119], ["O", 0.2294, 0.4459, 0.7179], ["O", 0.0883, 0.9863, 0.0801], ["Sr", 0.2099, 0.5002, 0.2574], ["O", 0.3189, 0.6382, 0.3856], ["O", 0.8535, 0.0452, 0.302], ["O", 0.3163, 0.8954, 0.981], ["O", 0.1654, 0.4276, 0.4606], ["O", 0.7884, 0.3258, 0.7305], ["O", 0.7335, 0.6354, 0.5794], ["O", 0.6623, 0.9404, 0.0716], ["Sr", 0.9784, 0.5362, 0.4539], ["Sr", 0.4216, 0.7831, 0.5045], ["Sr", 0.8896, 0.3933, 0.8949], ["Ti", 0.7129, 0.6715, 0.436], ["O", 0.1422, 0.0188, 0.854], ["O", 0.6624, 0.4359, 0.9248], ["O", 0.9884, 0.2485, 0.1453], ["Ti", 0.9863, 0.402, 0.1496], ["O", 0.5741, 0.2521, 0.0861], ["O", 0.241, 0.3028, 0.2792], ["O", 0.7207, 0.7798, 0.9092], ["O", 0.1419, 0.9729, 0.3368], ["O", 0.0558, 0.25, 0.8541], ["Sr", 0.0896, 0.3299, 0.6441], ["Sr", 0.5241, 0.2147, 0.4689], ["Sr", 0.7736, 0.974, 0.4726], ["Ti", 0.2324, 0.294, 0.4278], ["O", 0.7548, 0.2896, 0.3178], ["O", 0.3813, 0.4745, 0.1486], ["O", 0.0311, 0.5219, 0.8666], ["O", 0.4686, 0.4768, 0.6955], ["O", 0.3435, 0.5788, 0.8948], ["O", 0.919, 0.3536, 0.5274], ["Sr", 0.7156, 0.1233, 0.7775], ["Sr", 0.9953, 0.9102, 0.7792], ["O", 0.5695, 0.0614, 0.3188], ["Sr", 0.9639, 0.1206, 0.9922], ["Ti", 0.4176, 0.5996, 0.7677], ["Sr", 0.4354, 0.0912, 0.9726], ["Ti", 0.6882, 0.4027, 0.3773], ["O", 0.1244, 0.8617, 0.6227], ["Ti", 0.0123, 0.7873, 0.5499], ["O", 0.5599, 0.2222, 0.8588], ["O", 0.5723, 0.7011, 0.4109]]}, "structure_after_r2scan": {"lattice_angstrom": [[12.127, 0.148, 0.106], [0.148, 11.942, 0.224], [0.106, 0.224, 12.217]], "sites_fractional": [["Sr", 0.3887, 0.2867, 0.7212], ["Sr", 0.9519, 0.2178, 0.3585], ["O", 0.3522, 0.1263, 0.3926], ["Ti", 0.7763, 0.8789, 0.9941], ["Sr", 0.5063, 0.5191, 0.0172], ["O", 0.0101, 0.6434, 0.6082], ["O", 0.9929, 0.4373, 0.2854], ["Sr", 0.0211, 0.6435, 0.0181], ["O", 0.353, 0.3198, 0.5103], ["O", 0.4963, 0.9522, 0.8131], ["Sr", 0.3137, 0.516, 0.5476], ["O", 0.7991, 0.1351, 0.5865], ["O", 0.6738, 0.3587, 0.5305], ["Ti", 0.5029, 0.9902, 0.667], ["Sr", 0.2021, 0.4149, 0.9192], ["Sr", 0.9664, 0.8937, 0.2537], ["Ti", 0.6474, 0.2969, 0.9599], ["Ti", 0.4249, 0.0398, 0.2975], ["O", 0.1111, 0.4644, 0.09], ["O", 0.55, 0.6605, 0.8006], ["Sr", 0.7667, 0.6208, 0.1508], ["O", 0.8823, 0.4796, 0.0754], ["O", 0.2909, 0.212, 0.9018], ["O", 0.5326, 0.1374, 0.6512], ["O", 0.7499, 0.547, 0.3495], ["Ti", 0.1738, 0.158, 0.8283], ["O", 0.3725, 0.9521, 0.611], ["O", 0.1546, 0.7554, 0.1264], ["Sr", 0.7148, 0.7753, 0.7089], ["O", 0.6085, 0.9063, 0.5968], ["Sr", 0.5258, 0.7976, 0.9576], ["Sr", 0.2798, 0.8756, 0.7759], ["O", 0.7774, 0.2167, 0.9742], ["Sr", 0.6102, 0.8534, 0.2456], ["Sr", 0.7183, 0.1519, 0.1898], ["O", 0.1191, 0.2098, 0.4742], ["O", 0.8874, 0.8583, 0.6064], ["O", 0.4123, 0.8891, 0.3202], ["O", 0.1135, 0.7893, 0.8985], ["Sr", 0.4254, 0.3007, 0.2135], ["Sr", 0.22, 0.8062, 0.3056], ["O", 0.0308, 0.7542, 0.4053], ["O", 0.8609, 0.7967, 0.0944], ["O", 0.5519, 0.3964, 0.3406], ["Sr", 0.2042, 0.0329, 0.5166], ["Ti", 0.1712, 0.8651, 0.0186], ["O", 0.8463, 0.9819, 0.8996], ["O", 0.2142, 0.1697, 0.6882], ["O", 0.3809, 0.0966, 0.1637], ["Ti", 0.8006, 0.2843, 0.5894], ["Sr", 0.4761, 0.589, 0.2848], ["O", 0.7743, 0.7924, 0.3619], ["Sr", 0.6593, 0.484, 0.7069], ["Sr", 0.1415, 0.6287, 0.748], ["O", 0.3372, 0.6912, 0.68], ["O", 0.5775, 0.6791, 0.1275], ["Sr", 0.1766, 0.1213, 0.2029], ["O", 0.2258, 0.4409, 0.7171], ["O", 0.0915, 0.9794, 0.0846], ["Sr", 0.2055, 0.5127, 0.2512], ["O", 0.3199, 0.649, 0.3901], ["O", 0.8495, 0.0488, 0.3008], ["O", 0.3168, 0.8893, 0.9814], ["O", 0.1605, 0.4367, 0.4568], ["O", 0.7918, 0.3156, 0.7315], ["O", 0.7344, 0.6335, 0.5761], ["O", 0.6507, 0.939, 0.0591], ["Sr", 0.9722, 0.5364, 0.4482], ["Sr", 0.4237, 0.7857, 0.5066], ["Sr", 0.8888, 0.3973, 0.8913], ["Ti", 0.7134, 0.674, 0.434], ["O", 0.1337, 0.0156, 0.8564], ["O", 0.6712, 0.4393, 0.9082], ["O", 0.9966, 0.2414, 0.1472], ["Ti", 0.9907, 0.3973, 0.1482], ["O", 0.5802, 0.3034, 0.0912], ["O", 0.235, 0.3075, 0.2787], ["O", 0.7264, 0.7783, 0.9061], ["O", 0.1336, 0.9845, 0.3383], ["O", 0.0535, 0.2517, 0.8538], ["Sr", 0.0857, 0.3315, 0.6432], ["Sr", 0.5196, 0.2169, 0.4706], ["Sr", 0.7706, 0.9739, 0.473], ["Ti", 0.2279, 0.3007, 0.4267], ["O", 0.7627, 0.2926, 0.3206], ["O", 0.3797, 0.4831, 0.1602], ["O", 0.0315, 0.5261, 0.8681], ["O", 0.4681, 0.4764, 0.6872], ["O", 0.3532, 0.5594, 0.8949], ["O", 0.917, 0.3496, 0.5248], ["Sr", 0.7134, 0.1191, 0.7866], ["Sr", 0.9921, 0.9086, 0.7783], ["O", 0.5715, 0.0702, 0.315], ["Sr", 0.9652, 0.1165, 0.9939], ["Ti", 0.4216, 0.5956, 0.7671], ["Sr", 0.433, 0.0801, 0.9707], ["Ti", 0.691, 0.4028, 0.3816], ["O", 0.1226, 0.8524, 0.6259], ["Ti", 0.0124, 0.7828, 0.5508], ["O", 0.5589, 0.2197, 0.8724], ["O", 0.5731, 0.7055, 0.4068]]}, "run_times": ["r²SCAN and HSE06 on the channel's crystal in our DFT code (8 atoms): 9 s on 16 vCPUs (AMD EPYC).", "melt, quench and vibrations of the glass with PET-MAD, 6 runs (101 atoms): 1,499 to 1,997 s each on 4 vCPUs (AMD EPYC).", "r²SCAN relaxation of the glass in our DFT code, 6 runs (101 atoms): 167 to 757 s each on 16 vCPUs (AMD EPYC, Intel Xeon).", "levels of the glass in our DFT code, once with HSE06 and twice with dielectric-dependent PBE0, 6 runs (101 atoms): 287 to 1,269 s each on 16 vCPUs (AMD EPYC, Intel Xeon).", "melt and quench of the insulator on the channel with PET-MAD, 10 runs (233 atoms): 551 to 1,121 s each on 16 vCPUs (AMD EPYC, Intel Xeon).", "r²SCAN relaxation of the stack in our DFT code, 10 runs (233 atoms): 143 to 611 s each on 16 vCPUs (AMD EPYC, Intel Xeon)."]}